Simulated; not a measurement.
{"formula": "CsCoCl3·2H2O", "space_group": "Pcca", "property": "lattice thermal conductivity", "of": {"temperature_K": 300}, "method": {"name": "the phonons' Boltzmann equation with three-phonon, four-phonon and isotope scattering but none by spins, and wave-like tunnelling between branches, on forces from r²SCAN+U", "program": "The DFT code, phono3py 4.13 and FourPhonon 1.3, with our own scripts for the force constants", "known_error": "In our tests near 300 K, some in PBEsol, crystals that were too anharmonic for this method or had imaginary modes came out at 0.3 to 4 times the measured value."}, "notes": ["The crystal is taken as perfectly ordered, and any mixing of its elements on one kind of site, as in a solid solution, would usually lower the conductivity, and greatly if their masses differ widely.", "The forces are those of the antiferromagnetic state that was calculated, at 0 K. Heat that the spins carry is left out, and so is their scattering of phonons. That scattering would lower the lattice's part, above all where the spins are disordered. In our test at 300 K, MnF₂, MnO and MnTe, and NiO and Fe₂O₃ with a U, came out at 0.7 to 1.4 times their measured conductivities, but Cr₂O₃ at 3.4 times.", "An element's sites are numbered in the order in which the structure lists them.", "Wavevectors q are in the reciprocal axes of the conventional cell.", "The remaining notes are on the crystal's structure and ground state.", "In our tests on five chlorides and bromides, the gap in r²SCAN with a U was up to 1.5 eV too narrow.", "r²SCAN+U can choose the wrong magnetic order, or give one to a crystal that really has none."], "caution": "Some of these results are doubtful; see the notes after them.", "structure": {"cell": {"a": 8.841, "b": 7.208, "c": 11.461}, "sites": [["Cs", "4d", 0.25, 0, 0.1476], ["Co", "4c", 0, 0.4779, 0.25], ["O", "8f", 0.0653, 0.3097, 0.8652], ["H", "8f", 0.0201, 0.3162, 0.9429], ["H", "8f", 0.1748, 0.3025, 0.8777], ["Cl", "4e", 0.25, 0.5, 0.1521], ["Cl", "8f", 0.0868, 0.241, 0.389]], "relaxed_in": "r²SCAN+U (U = 2.3 eV on Co)", "starting_structure": "a calculated one from the Materials Cloud three-dimensional crystals database, as copied in the data set Massive Atomic Diversity"}, "values": {"conductivity_W_per_m_K": null}, "ground_state": {"method": "r²SCAN+U", "program": "dft", "energy_above_hull_meV_per_atom": 0, "magnetic_order": "antiferromagnetic"}, "notes_on_the_results": {"notes": ["Those differ slightly, which adds to the error of any difference between the runs, and can by itself fail a check.", "The conductivity isn't settled, since the calculation gives its phonons a mean width of 14.1% of their frequencies, which is too wide for the method, whose limit is 8%. That width may be the method's error, since the crystal has stiff bonds, with phonons up to 3548 cm⁻¹, and where such bonds swing, as in a molecular ion, this method can overstate four-phonon scattering. Without four-phonon scattering, whose calculated rates are unsure once they are so high, the mean width would be 4.4%. The fitted force constants give no imaginary phonon.", "The solution itself came to 0.92 W/(m K), as a mean over directions. That and the figures below may be far off, and count as no values. In our tests, crystals that were too anharmonic mostly came out at 0.4 to 0.9 times their measured conductivities, but CuI at 4 times. The force constants were fitted to the forces in 36 randomly displaced supercells, with Born charges found by perturbation theory with PBEsol+U, on the crystal as relaxed in that, with a U of 3.32 eV on Co.", "By direction, the solution came to 1.42 W/(m K) along a, 0.39 along b and 0.95 along c.", "The heat capacity is 1.72 MJ/(m³ K). In displacements as large as classical thermal motion's, the cubic forces are 22% of the harmonic ones. The strongest bonds set that figure, which says little of a loosely held atom. Over all the modes, most of which carry little heat, the phonons' widths are on average 14.1% of their frequencies, and would be 4.4% without four-phonon scattering. Four-phonon collisions make 23% of the scattering of those that carry the heat.", "Half of the heat is carried by phonons below 33 cm⁻¹, and nine tenths below 147, in a spectrum that reaches 3548 and whose widest gap runs from 1638 to 3434. Half is carried by free paths of over 2.9 nm, in modes that hold 1.5% of the heat capacity. Half is carried by phonons that are faster than 1.3 km/s, and half by those that live longer than 2.3 ps. These medians follow whichever modes still carry the heat, so more scattering can raise them. Those figures are of the mean over directions. In the worst one, half of the heat is carried by modes that hold 0.25% of the heat capacity, and the carriers' velocities have a median component that way of 1.3 km/s, and their lifetimes a median of 6.0 ps. In the best, those are 3.7%, 0.89 km/s and 1.4 ps.", "By frequency, in steps of 20 cm⁻¹ from zero, the shares of the heat are 21, 35, 11, 8, 6, 5, 3, 4, 2 and 2%, with 5% above 200. By branch, counted from the lowest at each wavevector, the first 6 carry 19, 21, 10, 2, 4 and 1%, and the other 126 together 44%.", "These are the 8 modes with the largest shares of the heat on this mesh of 105 wavevectors, each with its number of equivalent wavevectors, its frequency, speed and lifetime, and their joint share: branch 3 at q = (0, 1/7, 0), ×2, 21 cm⁻¹, 3.1 km/s, 11 ps, 5.7%; branch 2 at q = (0, 1/7, 1/3), ×4, 22 cm⁻¹, 1.9 km/s, 7.1 ps, 3.8%; branch 2 at q = (1/5, 1/7, 0), ×4, 20 cm⁻¹, 1.9 km/s, 9.0 ps, 3.4%; branch 1 at q = (1/5, 0, 0), ×2, 11 cm⁻¹, 1.5 km/s, 18 ps, 2.9%; branch 2 at q = (0, 0, 1/3), ×2, 15 cm⁻¹, 1.4 km/s, 12 ps, 2.3%; branch 1 at q = (0, 1/7, 1/3), ×4, 18 cm⁻¹, 1.4 km/s, 7.4 ps, 2.1%; branch 2 at q = (1/5, 1/7, 1/3), ×8, 26 cm⁻¹, 1.3 km/s, 5.3 ps, 2.0%; branch 2 at q = (0, 1/7, 0), ×2, 11 cm⁻¹, 1.6 km/s, 14 ps, 2.0%. The modes nearest Γ also stand for the longer waves that the mesh misses, so their shares, and those of the lowest frequencies, depend on the mesh. The four-phonon rates are sampled at random, so the lifetime and share of a mode that is scattered mostly that way can be far off.", "It would be 12% higher without four-phonon scattering, 1% higher with one isotope of each element, and the same by relaxation times, which treat every collision as resisting the flow. Tunnelling between modes gives 70% of it, or 0.64 W/(m K), which is left out of the shares of the heat above. Our own correction for the longest sound waves, which phono3py's mesh samples poorly, gives 4% of the conductivity. In grains of 100 nm, whose walls scatter every phonon, it is 0.90 W/(m K), or 98% as much. That includes 0.64 W/(m K) of tunnelling, which was calculated again with the walls' scattering added to the modes' widths. Of the heat in those grains, tunnelling aside, half is carried below 35 cm⁻¹ and nine tenths below 154, and the lowest three branches carry 45%. With tunnelling, the conductivity within such a grain is 1.41 W/(m K) along a, 0.35 along b and 0.94 along c. Tunnelling isn't calculated again for the mean values without four-phonon scattering and with one isotope of each element, but is held at 0.64 W/(m K).", "By the fitted force constants, the lowest optical mode at Γ is 30 cm⁻¹, with 83% of its kinetic energy on Cs and 10% on Cl; and the lowest mode of the waves that double the cell, at q = (0, 0, 1/2), is 19 cm⁻¹, with 37% of its kinetic energy on Cs, 33% on Cl (21% on Cl2 and 11% on Cl1) and 19% on Co. Under 40 cm⁻¹ the fit can be off by tens of cm⁻¹, and can hide a weak instability. A mode can be low because its atoms are heavy, so these shares needn't show which atom is held most loosely.", "At 300 K its phonons are strongly damped. Heat then also shifts their frequencies, which is left out, and can change the value by a third or more. The widths and the four-phonon share may be too high, and the conductivity too low, since the crystal has stiff bonds, with phonons up to 3548 cm⁻¹, and where such bonds swing, as in a molecular ion, this method can overstate four-phonon scattering. Hydrogen's zero-point motion is large, and its effect on the force constants is left out. In our test, r²SCAN gave LiH 1.5 times its measured conductivity, and NaH 3 times a pressed pellet's.", "A separate calculation of its harmonic spectrum, by frozen waves, found no imaginary mode at its own wavevectors."]}, "run_times": {"this_property": ["Drawing of randomly displaced supercells: 3 s on 4 vCPUs (AMD EPYC).", "r²SCAN+U single point, 27 runs (spin-polarised): from 2.1 min (220 atoms, 1 k-point) to 18 min (220 atoms, 4 k-points) on 16 vCPUs (AMD EPYC), summing to 3.0 h.", "r²SCAN+U single point, 5 runs (spin-polarised): from 27 min to 46 min (both of those: 220 atoms, 1 k-point) on 16 vCPUs (AMD EPYC), summing to 2.8 h.", "r²SCAN+U single point, 8 runs (spin-polarised): from 31 min (176 atoms, 2 k-points) to 3.9 h (220 atoms, 4 k-points) on 32 vCPUs, summing to 10 h.", "r²SCAN+U single point, with its SCF unconverged (220 atoms, 4 k-points, spin-polarised): 30 min on 32 vCPUs (AMD EPYC).", "r²SCAN+U single point, with its SCF unconverged, 7 runs (spin-polarised): from 18 min (176 atoms, 2 k-points) to 43 min (176 atoms, 4 k-points) on 16 vCPUs (AMD EPYC), summing to 3.8 h.", "PBEsol+U single point, 2 runs (44 atoms, 18 k-points, spin-polarised): 58 to 61 s each on 4 vCPUs (AMD EPYC).", "PBEsol+U single point (44 atoms, 72 k-points, spin-polarised): 42 s on 16 vCPUs (AMD EPYC).", "PBEsol+U search for the lowest filling of the orbitals (44 atoms, 4 k-points, spin-polarised, light settings): 4.6 min on 4 vCPUs (AMD EPYC).", "PBEsol+U relaxation (44 atoms, 18 k-points, spin-polarised, 7 steps): 43 s on 16 vCPUs (AMD EPYC).", "PBEsol+U single point with band energies, 2 runs (44 atoms, 72 k-points, spin-polarised): 67 s (bands at 16 k-points) and 73 s (bands at 44 k-points) on 16 vCPUs (AMD EPYC).", "PBEsol+U DFPT permittivity and Born charges with their ground state (44 atoms, 24 k-points, 32-point k-mesh for the field's response in a reduced basis, spin-polarised): 8.3 min on 16 vCPUs (AMD EPYC).", "phono3py and FourPhonon, phonon Boltzmann transport with three-phonon scattering and randomly sampled four-phonon processes, after a fit of force constants to given forces (44 atoms, 105 three-phonon q-points): 9.7 min on 16 vCPUs (AMD EPYC).", "Together these used 512 vCPU-hours."]}}